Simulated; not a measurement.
{"formula": "RbAgHgSe2", "space_group": "C2/m", "property": "orbital make-up of the electronic states", "method": {"name": "r²SCAN+rVV10, with Löwdin's projections of the states", "program": "our DFT code", "known_error": "In our tests on 61 crystals, our DFT code and VASP agreed within 0.05 eV on a centre and 1 point on a share nine times in ten, but another choice of orbitals often changes a share by 10 to 60% of itself, and typically moves a centre by 0.1 eV, or by 0.3 for an early metal's d and 0.7 for a metal's p."}, "notes": ["Our DFT code projects the states on free atoms' orbitals, made orthogonal by Löwdin's method, and our own script averages over energy, so counts and shares are approximate.", "A shell's centre is the mean energy of the middle 80% of its filled states, over all its element's atoms, and its marks are the means around their 10% and 90% points. Its count includes its share of the bonds, so a formally empty shell has one too.", "Energies are from the valence-band top, and states are counted down to −12 eV, or −17 for Rb 4p, Hg 5d and Se 4p. A shell may have gaps between its marks, so its centre is a mean and needn't be a level. Weight in a distant band can pull a mark far out, and the centre too.", "The shares of the highest filled and the lowest empty state are means over any states that are degenerate with them. Those within 0.3 eV can differ, since a flatter band nearby can outweigh that state.", "These states are calculated without spin–orbit coupling, which would split Hg 5d, Rb 4p and Se 4p.", "The remaining notes are on the crystal's structure and ground state.", "r²SCAN+rVV10 puts Cu's and Ag's filled d levels too high, so such a compound's gap is typically 0.6 to 1.1 eV too narrow, and can close."], "caution": "Some of these results are doubtful; see the notes after them.", "structure": {"cell": {"a": 13.554, "b": 4.403, "c": 10.03, "beta": 101.35}, "sites": [["Rb", "4i", 0.1676, 0, 0.183], ["Ag", "4i", 0.1375, 0, 0.5716], ["Hg", "4i", 0.4592, 0, 0.2871], ["Se", "4i", 0.128, 0, 0.837], ["Se", "4i", 0.3608, 0, 0.5716]], "relaxed_in": "r²SCAN+rVV10", "starting_structure": "a calculated one from the Alexandria database"}, "values": {"filled_shells": {"Rb 4p": {"electrons_per_atom": 6.0, "centre_eV": -11.38, "lower_mark_eV": -11.5, "upper_mark_eV": -11.3}, "Ag 4d": {"electrons_per_atom": 9.8, "centre_eV": -3.78, "lower_mark_eV": -4.6, "upper_mark_eV": -2.1}, "Hg 5d": {"electrons_per_atom": 9.9, "centre_eV": -7.18, "lower_mark_eV": -7.5, "upper_mark_eV": -6.3}, "Se 4p": {"electrons_per_atom": 5.0, "centre_eV": -2.5, "lower_mark_eV": -5.5, "upper_mark_eV": -0.9}}, "shares_within_0.3_eV_of_the_valence_band_top_percent": {"Se 4p": 75, "Ag 4d": 18, "Hg 5d": 3, "the rest": 4}, "shares_within_0.3_eV_of_the_conduction_band_bottom_percent": {"Se 4p": 33, "Ag 4d": 3, "Hg 5d": 1, "the rest": 63}, "shares_of_the_highest_filled_state_percent": {"Se 4p": 78, "Ag 4d": 16, "Hg 5d": 4, "the rest": 2}, "shares_of_the_lowest_empty_state_percent": {"Se 4p": 26, "Ag 4d": 3, "Hg 5d": 1, "the rest": 70}}, "ground_state": {"method": "r²SCAN+rVV10", "program": "our DFT code", "energy_above_hull_meV_per_atom": 41, "magnetic_order": "none"}, "notes_on_the_results": {"notes": ["The highest energy at which Rb 4p holds most of the states is −11.22 eV, and the next band begins 3.65 eV above that.", "The rest of the states lies in shells that aren't named, such as most elements' outer s, or in no orbital, as between the atoms. At the conduction-band bottom it is so large that the named shells are a poor description. Most metals' empty p shells aren't projected on, so their neighbours' counts and shares take in part of that weight.", "The remaining notes are on the crystal's structure and ground state.", "The crystal's relaxation moved far from the starting structure."]}, "run_times": {"this_property": ["Our DFT code, r²SCAN+rVV10 single point with density of states (10 atoms, 147 k-points, 1,014-point k-mesh for the density of states): 47 s on 16 vCPUs (Intel Xeon)."]}}